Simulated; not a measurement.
{"material": "amorphous SiO₂/largely crystalline HfO₂ with an oxide layer of Ge", "family": "dipole layers between amorphous silica and largely crystalline hafnia", "design": {"dopant": "Ge", "codopant": null, "share": 50}, "added_cations_1e14_per_cm2": {"Ge": 7.26}, "method": "Learned potentials made this structure. NEP89 quenched the two films, and PET-MAD relaxed them, and then, with every mass set to 25 u, melted the middle of the stack at 5000 K, held it at 3200 K for 4.5 ps, cooled it to 1400 K in 9 ps and then to 100 K, and relaxed it. r²SCAN at 500 eV (PAW, Γ point, dipole correction) then relaxed it for up to 12 steps, towards 0.12 eV/Å. Atoms tagged 0 stayed where the potentials put them, and those tagged 2 moved as one body. The undoped stacks' and crystalline oxides' values were calculated beforehand in the DFT code, with the same PAW files. A threshold shift is the vacuum step of a blank, which is the same stack with a layer of HfO₂, less this stack's.", "check_against_measurements": "This method missed its check: for six elements, differences between mean shifts were 0.32 V off, where 0.25 was allowed and predicting no change gives 0.44. That supports a large change's direction, and not its size. The other quantities are unchecked. No measured shift was compared for Ge.", "limits": "There is no silicon channel, gate metal or fixed charge, and the layer was put at the interface by hand. The potentials have no explicit long-range electrostatics. PET-MAD's energies favour large dipoles more than r²SCAN's do, so it probably exaggerates differences between layers. The slab's free faces can set its gap. The melt's height is fixed by an assumed volume for each oxide, which the added thickness mostly repeats.", "note": "This is one small glass. Its step scatters from glass to glass by 0.6 to 1.2 V, depending on the layer, so only the mean of many is a prediction. A state's shares are as the DFT code divides it among the atoms, and another division would give other shares.", "zero_of_the_shifts": "The blank only adds HfO₂ to HfO₂, which should shift nothing, yet its vacuum step lies 0.26 ± 0.05 V from that of the stack with no layer, for an unknown cause. So the zero of these shifts is unsure by about that much, and those from the blank were mostly more negative than the measured ones.", "threshold_shift_of_all_cells_V": {"mean": 0.011, "standard_error": 0.078, "cells": 122, "mean_from_the_stack_with_no_layer": 0.277}, "r2SCAN": {"vacuum_step_hafnia_less_silica_eV": -1.744, "slab_gap_eV": 3.744, "highest_filled_state_shares": {"O": 0.96, "Si": 0.0, "Hf": 0.03, "Ge": 0.01}, "lowest_empty_state_shares": {"O": 0.48, "Si": 0.0, "Hf": 0.45, "Ge": 0.07}, "threshold_shift_V": 0.355, "largest_force_left_eV_per_angstrom": 0.1, "dopants": {"Ge": {"effective_coordination_number": 4.24, "oxygen_bond_angstrom": 1.784, "share_of_its_oxygens_on_Si": 0.17, "share_of_its_oxygens_on_Hf": 0.69}}, "Si_O_Si_bridges": 45, "oxygens_on_one_Si": 6, "O_O_bonds": 0}, "structure_from_the_learned_potentials": {"cell_angstrom": [10.5, 10.5, 29.0], "elements": "O O O Si O O Si Si O O O O O O Si O O Si Si O O O Si O O Si Si Si Si O O O Si Si O O O O O O O O O Si O Si O O O O O O Si Si Si O Si O Si O Si O O Si O Si Si O O O O O O O Hf O O O Hf O O O Hf O O O O Hf Hf Hf O Hf Hf Hf O Hf Hf O Hf O Hf Hf O O O Hf Hf O O O O O Hf O O O Hf O O O Hf Hf O Hf O Hf Hf O O O O O O O O O Hf O O O O O O O O Ge Ge Ge O Ge O O O O O Ge O O O O Ge O O Ge Ge O O O", "tags": "001010111011001110000110000011110101011110001100110011000111111100001100212122211211121222112121112111212212211112122212222121111112221122221212111111111111111111111111", "positions_angstrom": [[1.993, 1.491, 8.825], [4.124, 2.274, 7.428], [2.143, 9.12, 12.096], [9.264, 4.665, 5.904], [8.944, 8.903, 10.164], [5.684, 2.677, 5.397], [5.162, 0.07, 9.376], [3.576, 3.758, 11.252], [8.312, 0.636, 10.374], [8.797, 4.752, 7.458], [7.304, 8.162, 11.943], [0.744, 5.691, 9.597], [2.145, 7.383, 7.888], [10.11, 0.345, 8.58], [6.094, 5.401, 10.485], [10.132, 2.225, 12.765], [3.623, 3.206, 9.738], [0.971, 0.713, 7.818], [4.201, 2.12, 5.822], [4.209, 0.537, 5.46], [8.827, 8.846, 5.913], [3.986, 2.779, 12.463], [8.767, 10.169, 9.172], [0.707, 1.694, 6.535], [6.186, 9.282, 5.893], [2.077, 8.446, 6.655], [9.853, 7.606, 6.223], [4.667, 9.713, 6.281], [3.756, 1.635, 13.616], [4.655, 8.412, 11.814], [7.209, 5.341, 11.675], [6.642, 4.646, 9.15], [0.854, 7.152, 8.853], [9.05, 3.37, 12.417], [7.365, 2.613, 7.527], [4.687, 4.926, 11.113], [4.688, 10.034, 7.869], [3.822, 10.417, 10.3], [1.276, 6.52, 12.003], [0.975, 8.243, 10.026], [2.203, 1.711, 14.113], [10.065, 7.369, 7.85], [2.804, 2.816, 5.249], [7.881, 3.848, 8.445], [5.988, 1.507, 9.779], [7.469, 1.97, 10.402], [1.689, 9.894, 7.26], [1.978, 3.761, 7.526], [9.91, 4.521, 11.621], [5.918, 6.929, 10.036], [3.549, 8.567, 5.98], [7.71, 10.076, 7.917], [3.624, 9.67, 11.75], [0.83, 5.203, 11.17], [2.926, 2.761, 8.395], [8.186, 3.61, 5.23], [1.425, 3.113, 6.141], [6.189, 9.468, 9.956], [8.694, 9.01, 11.825], [8.529, 10.249, 12.886], [6.024, 8.233, 10.965], [7.656, 2.655, 11.871], [4.028, 0.225, 12.87], [1.003, 8.072, 11.646], [9.304, 6.249, 5.487], [7.235, 2.443, 5.905], [7.643, 9.903, 6.306], [7.726, 0.898, 5.614], [8.518, 3.005, 9.633], [2.028, 4.168, 11.464], [0.268, 4.088, 5.57], [0.856, 7.983, 5.672], [8.352, 4.902, 23.717], [6.062, 6.311, 18.246], [1.808, 3.149, 23.341], [7.183, 5.246, 16.199], [8.35, 1.402, 23.713], [0.336, 10.15, 21.956], [9.723, 8.399, 22.242], [4.628, 4.466, 20.173], [9.055, 8.671, 15.609], [0.334, 3.151, 21.954], [2.67, 9.849, 19.769], [1.534, 8.381, 20.172], [0.051, 5.461, 16.263], [3.059, 10.157, 21.758], [1.87, 1.318, 19.794], [1.808, 10.15, 23.343], [1.809, 6.648, 23.337], [7.059, 6.649, 23.345], [7.394, 4.661, 19.694], [6.385, 3.036, 19.893], [4.475, 8.402, 22.239], [3.286, 3.154, 19.436], [3.103, 8.402, 23.709], [7.942, 9.734, 19.694], [8.12, 6.491, 19.555], [6.784, 8.182, 19.781], [7.055, 3.149, 23.342], [4.253, 8.567, 20.189], [7.302, 7.528, 15.958], [5.577, 10.442, 15.706], [0.66, 1.4, 23.769], [10.446, 2.922, 15.369], [3.103, 4.899, 23.707], [9.722, 1.4, 22.242], [1.883, 6.005, 16.776], [5.911, 8.403, 23.77], [5.584, 3.148, 21.951], [6.309, 9.208, 17.289], [1.341, 10.098, 17.713], [5.364, 7.295, 15.542], [5.095, 8.088, 18.456], [3.061, 6.651, 21.753], [9.342, 8.381, 20.122], [5.587, 6.651, 21.955], [4.47, 1.399, 22.242], [0.662, 4.902, 23.767], [3.35, 7.43, 17.493], [8.31, 10.15, 21.758], [7.058, 10.15, 23.341], [9.72, 4.9, 22.242], [8.353, 8.4, 23.715], [9.095, 4.248, 15.848], [0.662, 8.397, 23.768], [1.226, 6.4, 19.931], [10.186, 8.561, 17.282], [2.545, 2.479, 17.605], [4.859, 1.621, 14.806], [3.803, 9.831, 18.05], [7.941, 6.693, 14.236], [8.309, 6.65, 21.759], [0.337, 6.649, 21.948], [5.91, 4.9, 23.766], [7.533, 1.321, 19.183], [9.051, 10.134, 18.05], [4.474, 4.9, 22.237], [5.909, 1.399, 23.768], [3.056, 3.145, 21.754], [3.101, 1.401, 23.717], [0.672, 7.043, 18.184], [8.306, 3.153, 21.757], [8.554, 7.275, 17.681], [5.589, 10.151, 21.949], [4.613, 1.695, 20.131], [5.88, 4.791, 17.332], [7.107, 5.443, 13.415], [0.471, 1.737, 14.236], [1.352, 8.137, 16.084], [4.439, 5.922, 15.026], [2.726, 6.048, 14.909], [7.82, 0.812, 15.964], [5.427, 5.124, 13.792], [10.328, 0.239, 14.855], [9.913, 5.459, 20.081], [8.604, 10.152, 14.676], [10.08, 8.353, 12.341], [6.843, 9.383, 14.669], [8.158, 3.126, 17.189], [3.782, 9.634, 15.465], [8.545, 1.44, 17.567], [2.224, 5.004, 18.842], [8.386, 4.121, 13.784], [1.286, 1.397, 18.088], [2.77, 9.024, 16.721], [10.175, 1.966, 18.11], [5.509, 3.251, 18.098], [4.341, 4.887, 16.478]]}, "structure_after_r2SCAN": {"cell_angstrom": [10.5, 10.5, 29.0], "elements": "O O O Si O O Si Si O O O O O O Si O O Si Si O O O Si O O Si Si Si Si O O O Si Si O O O O O O O O O Si O Si O O O O O O Si Si Si O Si O Si O Si O O Si O Si Si O O O O O O O Hf O O O Hf O O O Hf O O O O Hf Hf Hf O Hf Hf Hf O Hf Hf O Hf O Hf Hf O O O Hf Hf O O O O O Hf O O O Hf O O O Hf Hf O Hf O Hf Hf O O O O O O O O O Hf O O O O O O O O Ge Ge Ge O Ge O O O O O Ge O O O O Ge O O Ge Ge O O O", "tags": "001010111011001110000110000011110101011110001100110011000111111100001100212122211211121222112121112111212212211112122212222121111112221122221212111111111111111111111111", "positions_angstrom": [[1.993, 1.491, 8.825], [4.124, 2.274, 7.428], [2.144, 9.144, 12.093], [9.264, 4.665, 5.904], [8.935, 8.916, 10.153], [5.684, 2.677, 5.397], [5.146, 0.095, 9.369], [3.583, 3.824, 11.213], [8.301, 0.657, 10.35], [8.797, 4.752, 7.458], [7.298, 8.224, 11.954], [0.752, 5.697, 9.584], [2.145, 7.383, 7.888], [10.11, 0.345, 8.58], [6.093, 5.456, 10.437], [10.109, 2.276, 12.698], [3.627, 3.228, 9.722], [0.971, 0.713, 7.818], [4.201, 2.12, 5.822], [4.209, 0.537, 5.46], [8.827, 8.846, 5.913], [4.031, 2.864, 12.413], [8.764, 10.18, 9.162], [0.707, 1.694, 6.535], [6.186, 9.282, 5.893], [2.077, 8.446, 6.655], [9.853, 7.606, 6.223], [4.667, 9.713, 6.281], [3.772, 1.73, 13.555], [4.654, 8.456, 11.814], [7.213, 5.39, 11.621], [6.643, 4.674, 9.122], [0.854, 7.152, 8.853], [9.02, 3.419, 12.367], [7.365, 2.613, 7.527], [4.666, 5.012, 11.041], [4.688, 10.034, 7.869], [3.802, 10.433, 10.282], [1.267, 6.541, 11.999], [0.971, 8.248, 10.024], [2.218, 1.835, 14.046], [10.065, 7.369, 7.85], [2.804, 2.816, 5.249], [7.881, 3.848, 8.445], [5.968, 1.536, 9.771], [7.448, 1.978, 10.398], [1.689, 9.894, 7.26], [1.978, 3.761, 7.526], [9.897, 4.57, 11.591], [5.942, 6.993, 10.017], [3.549, 8.567, 5.98], [7.71, 10.076, 7.917], [3.616, 9.711, 11.744], [0.826, 5.229, 11.158], [2.926, 2.761, 8.395], [8.186, 3.61, 5.23], [1.425, 3.113, 6.141], [6.184, 9.518, 9.962], [8.702, 9.044, 11.808], [8.579, 10.335, 12.814], [6.024, 8.286, 10.966], [7.621, 2.682, 11.858], [4.022, 0.307, 12.825], [1.003, 8.095, 11.645], [9.304, 6.249, 5.487], [7.235, 2.443, 5.905], [7.643, 9.903, 6.306], [7.726, 0.898, 5.614], [8.508, 3.017, 9.639], [2.031, 4.203, 11.447], [0.268, 4.088, 5.57], [0.856, 7.983, 5.672], [8.456, 5.17, 23.614], [6.124, 6.554, 18.112], [1.912, 3.417, 23.238], [7.222, 5.415, 16.122], [8.454, 1.671, 23.61], [0.44, 10.419, 21.853], [9.827, 8.668, 22.139], [4.718, 4.726, 20.078], [9.094, 8.816, 15.497], [0.438, 3.42, 21.851], [2.776, 10.114, 19.661], [1.64, 8.655, 20.065], [0.148, 5.593, 16.224], [3.163, 10.425, 21.655], [1.986, 1.584, 19.671], [1.913, 10.418, 23.24], [1.913, 6.917, 23.234], [7.163, 6.918, 23.242], [7.459, 4.921, 19.611], [6.493, 3.273, 19.788], [4.579, 8.67, 22.137], [3.385, 3.41, 19.322], [3.207, 8.67, 23.606], [8.038, 9.964, 19.594], [8.214, 6.727, 19.454], [6.877, 8.414, 19.682], [7.159, 3.418, 23.239], [4.354, 8.853, 20.098], [7.351, 7.68, 15.869], [5.621, 10.6, 15.622], [0.764, 1.669, 23.666], [10.466, 3.095, 15.249], [3.207, 5.168, 23.605], [9.826, 1.668, 22.139], [1.96, 6.202, 16.698], [6.016, 8.672, 23.667], [5.689, 3.417, 21.849], [6.397, 9.381, 17.187], [1.439, 10.33, 17.605], [5.415, 7.475, 15.424], [5.177, 8.325, 18.372], [3.165, 6.92, 21.651], [9.445, 8.634, 20.021], [5.691, 6.92, 21.852], [4.574, 1.668, 22.139], [0.766, 5.171, 23.664], [3.406, 7.662, 17.442], [8.414, 10.419, 21.656], [7.162, 10.418, 23.239], [9.825, 5.169, 22.139], [8.457, 8.668, 23.612], [9.152, 4.445, 15.747], [0.766, 8.666, 23.665], [1.308, 6.676, 19.827], [10.259, 8.775, 17.144], [2.63, 2.745, 17.477], [4.884, 1.76, 14.731], [3.91, 10.077, 17.928], [8.02, 6.773, 14.174], [8.413, 6.918, 21.656], [0.441, 6.918, 21.845], [6.014, 5.168, 23.664], [7.628, 1.542, 19.082], [9.131, 10.337, 17.928], [4.578, 5.168, 22.135], [6.013, 1.668, 23.665], [3.16, 3.414, 21.652], [3.205, 1.67, 23.614], [0.746, 7.273, 18.087], [8.411, 3.422, 21.655], [8.648, 7.465, 17.586], [5.693, 10.42, 21.846], [4.723, 1.948, 20.042], [5.897, 5.024, 17.236], [7.135, 5.543, 13.356], [0.489, 1.868, 14.163], [1.419, 8.34, 15.984], [4.461, 6.125, 14.918], [2.753, 6.27, 14.808], [7.873, 0.997, 15.866], [5.447, 5.27, 13.727], [10.35, 0.391, 14.83], [10.004, 5.715, 19.997], [8.63, 10.309, 14.599], [10.078, 8.377, 12.334], [6.88, 9.539, 14.588], [8.255, 3.319, 17.099], [3.841, 9.787, 15.359], [8.639, 1.636, 17.456], [2.306, 5.24, 18.786], [8.368, 4.192, 13.723], [1.391, 1.64, 17.962], [2.832, 9.229, 16.638], [10.268, 2.158, 18.025], [5.563, 3.49, 18.019], [4.345, 5.125, 16.407]]}, "run_times": ["melt and quench of 2 cells with the learned potential PET-MAD, 64 runs (168 atoms): 2,081 to 5,471 s each on 4 vCPUs (AMD EPYC, Intel Xeon).", "r²SCAN relaxation, 127 runs (168 atoms): 105 to 749 s each on 16 vCPUs (AMD EPYC, Intel Xeon).", "HSE06 single point, 4 runs (168 atoms): 431 to 1,491 s each on 16 vCPUs (AMD EPYC, Intel Xeon)."]}